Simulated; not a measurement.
{"formula": "TiPt2Al2", "space_group": "Pmmn", "property": "optical response and colour of a metal", "method": {"name": "r²SCAN", "program": "dft", "known_error": "In our tests on 21 metals, its reflectance near 633 nm missed the measured one by 4 percentage points in the median, but by 19 to 28 in copper, TiN and AuAl₂, and in an earlier test by 38 in VN."}, "notes": ["The spectrum is that of independent particles, without local fields or spin–orbit coupling. The free electrons' damping isn't calculated, but taken as 0.1 eV. The transitions between bands are smeared by 0.1 eV, and their lifetimes, which would smooth peaks and dips, are left out.", "A reflectance is a flat surface's at normal incidence, and the colour is that of its mirror reflection in daylight. They and ε are means over polarisations. The film is free-standing and has that mean ε, and the sunlight is AM1.5G. The sphere is far smaller than the wavelength, and a value for a range is a mean over photon energy.", "The lowest plasmon is taken as the first energy at which ε₁ rises through zero with an ε₂ under 2, or under 5 if that zero is sharp. The strongest peak of energy loss can lie far higher. Over 8 eV ε₁ often grazes zero, so the plasmon can be many eV wide, and another zero could have counted. Its energy hasn't been tested against measurement."], "structure": {"origin_choice": 2, "cell": {"a": 4.256, "b": 4.258, "c": 9.171}, "sites": [["Ti", "2a", 0.25, 0.25, 0.1853], ["Pt", "2b", 0.25, 0.75, 0.3388], ["Pt", "2b", 0.25, 0.75, 0.9762], ["Al", "2a", 0.25, 0.25, 0.5073], ["Al", "2a", 0.25, 0.25, 0.8218]], "relaxed_in": "r²SCAN", "starting_structure": "a calculated one from the Alexandria database"}, "values": {"unscreened_plasma_energy_of_free_electrons_eV": 3.67, "least_unscreened_plasma_energy_over_polarisations_eV": 1.81, "polarisation_of_plasmon_and_onset": "along a", "lowest_plasmon_eV": 16.45, "interband_onset_eV": null, "reflectance_percent": {"450 nm": 45, "550 nm": 51, "633 nm": 50, "650 nm": 51}, "permittivity_at_633_nm": {"ε1": 2.3, "ε2": 20}, "interband_ε2": {"0.5 eV": 33, "0.75 eV": 38, "1 eV": 30, "1.25 eV": 22, "1.5 eV": 22, "2 eV": 19, "3 eV": 13, "5 eV": 10}, "colour_CIELAB": {"L*": 76, "a*": -3, "b*": 5, "C*": 6}, "sunlight_absorbed_by_an_opaque_piece_percent": 46, "daylight_through_a_10_nm_film_percent": 25, "width_of_hyperbolic_range_eV": 0.0, "absorption_of_a_small_sphere_in_water_um2_per_um3": {"400 to 700 nm": 15, "700 to 1350 nm": 5.8}, "mean_interband_ε2_from_800_to_2500_nm": 29}, "ground_state": {"method": "r²SCAN", "program": "dft", "energy_above_hull_meV_per_atom": 52, "magnetic_order": "none"}, "notes_on_the_results": {"notes": ["The free electrons' plasma energy is 3.67 eV (4.4 along a, 4.2 along b and 1.8 along c). The plasmon is given for light polarised along a, where the crystal conducts best. That polarisation's ε₁ first rises through zero at 1.32 eV, but with an ε₂ of 14 that is too damped to count as a plasmon. The lowest zero that is sharp, or has little loss, is the plasmon at 16.45 eV.", "For light polarised along a, the ε₂ of the transitions between bands is already over 1 at 0.3 eV, the lowest energy that is looked at, so no onset is given. A clear window, in which it stays under 1 just above the plasmon, is looked for only where the plasmon lies under 5 eV.", "At 633 nm, by axis, ε is 6.4 + 16i along a, 2.2 + 12i along b and −1.8 + 31i along c. Depending on the polarisation, it reflects 45% along a, 42% along b and 61% along c, a contrast of 19 points.", "The absorption of a small sphere of it in water has no strong, clear peak between 0.5 and 5 eV, but rises to 46 μm² per μm³ by 5 eV. The sphere's plasmon needs ε₁ near −3.5 and a small ε₂.", "From 1.56 eV to 2.76 eV, ε₁ is negative for one polarisation and positive for another, and that is the widest of several such stretches. But to count as hyperbolic it has to be larger in size than ε₂ in both, and no such range is 0.05 eV wide. Within that stretch it comes nearest at 2.27 eV, where ε is 6.4 + 17i along a, 6.0 + 17i along b and −6.9 + 19i along c."]}, "run_times": {"this_property": ["r²SCAN single point with independent-particle optics (10 atoms, 360 k-points, 180-point k-mesh for the optics, 136 bands, k·p interpolation between the k-points): 1.7 min on 4 vCPUs (AMD EPYC)."]}}